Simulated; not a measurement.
{"material": "amorphous SiO₂/largely crystalline HfO₂ with an oxide layer of 75% Ho and 25% Ce", "family": "dipole layers between amorphous silica and largely crystalline hafnia", "design": {"dopant": "Ho", "codopant": "Ce", "share": 25}, "added_cations_1e14_per_cm2": {"Ce": 1.81, "Ho": 5.44}, "method": "Learned potentials made this structure. NEP89 quenched the two films, and PET-MAD relaxed them, and then, with every mass set to 25 u, melted the middle of the stack at 5000 K, held it at 3200 K for 4.5 ps, cooled it to 1400 K in 9 ps and then to 100 K, and relaxed it. r²SCAN in our DFT code at 500 eV (PAW, Γ point, dipole correction) then relaxed it for up to 12 steps, towards 0.12 eV/Å. Atoms tagged 0 stayed where the potentials put them, and those tagged 2 moved as one body. The undoped stacks' and crystalline oxides' values were calculated beforehand in our DFT code, with the same PAW files. A threshold shift is the vacuum step of a blank, which is the same stack with a layer of HfO₂, less this stack's. The learned potential is poor for open 4f shells, so it melted Y in place of Ho, and only the DFT relaxation tells the two apart. There Ho is trivalent, with its 4f electrons held in the core, so their levels are left out of the gap.", "check_against_measurements": "This method missed its check: for six elements, differences between mean shifts were 0.32 V off, where 0.25 was allowed and predicting no change gives 0.44. That supports a large change's direction, and not its size. The other quantities are unchecked. No measured shift was compared for Ce. No measured shift was compared for Ho.", "limits": "There is no silicon channel, gate metal or fixed charge, and the layer was put at the interface by hand. The potentials have no explicit long-range electrostatics. PET-MAD's energies favour large dipoles more than r²SCAN's do, so it probably exaggerates differences between layers. The slab's free faces can set its gap. The melt's height is fixed by an assumed volume for each oxide, which the added thickness mostly repeats.", "note": "This is one small glass. Its step scatters from glass to glass by 0.6 to 1.2 V, depending on the layer, so only the mean of many is a prediction. A state's shares are as our DFT code divides it among the atoms, and another division would give other shares.", "caution": "Some of these results are doubtful; see the notes after them.", "zero_of_the_shifts": "The blank only adds HfO₂ to HfO₂, which should shift nothing, yet its vacuum step lies 0.26 ± 0.05 V from that of the stack with no layer, for an unknown cause. So the zero of these shifts is unsure by about that much, and those from the blank were mostly more negative than the measured ones.", "threshold_shift_of_all_cells_V": {"mean": -0.411, "standard_error": 0.067, "cells": 126, "mean_from_the_stack_with_no_layer": -0.133}, "r2SCAN": {"vacuum_step_hafnia_less_silica_eV": -0.413, "slab_gap_eV": 1.438, "highest_filled_state_shares": {"Si": 0.0, "O": 0.95, "Hf": 0.04, "Ho": 0.0, "Ce": 0.0}, "lowest_empty_state_shares": {"Si": 0.0, "O": 0.05, "Hf": 0.01, "Ho": 0.0, "Ce": 0.94}, "threshold_shift_V": -1.609, "largest_force_left_eV_per_angstrom": 0.304, "dopants": {"Ce": {"effective_coordination_number": 4.8, "oxygen_bond_angstrom": 2.206, "share_of_its_oxygens_on_Si": 0.22, "share_of_its_oxygens_on_Hf": 0.78}, "Ho": {"effective_coordination_number": 5.41, "oxygen_bond_angstrom": 2.251, "share_of_its_oxygens_on_Si": 0.72, "share_of_its_oxygens_on_Hf": 0.45}}, "Si_O_Si_bridges": 38, "oxygens_on_one_Si": 20, "O_O_bonds": 0}, "structure_from_the_learned_potentials": {"cell_angstrom": [10.5, 10.5, 29.0], "elements": "Si O Si O Si O Si Si O O O Si O Si O O O Si O O O O Si O Si O O O O Si O O O O O O Si Si Si Si Si O O O O O Si O O O O O O O O O Si O O O Si Si O O O Si O Si O O Si Si O O Hf Hf O O Hf O Hf O O O O Hf Hf O Hf O Hf O O Hf O O O O O Hf O Hf O O O O Hf O O O O Hf O O Hf O O Hf Hf O O Hf O Hf Hf O Hf O O O Hf O O O Hf O O O O O O Hf Hf O O O O O Ho O O Ho O O Ho O Ce O O O O Ho Ce Ho Ho", "tags": "010100001111110111111101100110010010111010000111100000100001010011010010121221122121122112221112211121211111221211112211122212121221221222121222111111111111111111111", "positions_angstrom": [[3.743, 9.258, 7.132], [6.209, 2.5, 10.655], [0.996, 9.025, 6.291], [4.45, 2.498, 12.3], [5.669, 6.847, 7.299], [3.729, 0.395, 7.346], [1.188, 6.043, 5.972], [9.689, 3.949, 5.74], [8.975, 7.463, 12.656], [6.832, 5.752, 19.646], [9.947, 2.64, 18.09], [9.07, 0.985, 9.476], [1.624, 7.81, 10.429], [2.215, 7.206, 11.855], [6.398, 7.084, 8.724], [0.125, 8.702, 14.265], [3.27, 4.272, 14.828], [6.49, 3.099, 14.984], [0.229, 4.671, 9.807], [6.774, 0.769, 12.452], [6.731, 3.288, 13.299], [1.966, 2.194, 10.907], [3.985, 4.706, 6.093], [6.88, 8.786, 12.083], [1.971, 3.258, 14.801], [5.349, 4.508, 5.167], [6.988, 3.467, 7.001], [8.686, 2.522, 9.958], [1.144, 0.321, 12.677], [10.188, 5.199, 8.406], [9.614, 4.097, 7.368], [0.916, 6.673, 12.717], [8.946, 6.193, 8.69], [3.477, 3.138, 6.331], [9.733, 6.175, 14.788], [4.702, 2.614, 8.413], [6.03, 2.239, 12.276], [7.444, 7.248, 12.263], [7.208, 2.871, 9.441], [4.295, 1.884, 7.029], [1.21, 0.764, 11.15], [2.595, 9.152, 5.983], [4.532, 5.652, 7.343], [8.241, 4.316, 5.035], [0.747, 9.041, 7.902], [3.027, 5.772, 11.714], [10.204, 7.282, 13.679], [7.42, 6.398, 10.91], [8.05, 10.342, 10.208], [8.18, 1.117, 5.997], [0.695, 7.567, 5.624], [9.844, 1.242, 8.006], [0.072, 10.287, 5.803], [0.232, 5.026, 5.154], [2.131, 10.32, 10.087], [2.716, 5.594, 5.568], [6.854, 4.629, 5.849], [5.634, 1.477, 6.216], [7.288, 1.22, 8.407], [10.293, 0.639, 10.461], [9.772, 1.103, 6.355], [6.748, 10.134, 11.145], [5.046, 8.304, 6.796], [3.22, 8.6, 8.526], [7.031, 4.464, 9.277], [7.486, 6.033, 9.359], [6.85, 6.189, 6.359], [1.812, 8.923, 9.236], [0.929, 5.877, 7.583], [10.278, 2.436, 5.556], [3.77, 8.381, 14.2], [7.044, 1.832, 6.911], [3.768, 9.567, 17.739], [3.085, 3.021, 21.952], [0.762, 0.05, 14.667], [1.837, 6.513, 23.539], [5.94, 4.768, 23.963], [7.833, 8.246, 15.413], [3.445, 10.044, 19.671], [0.69, 4.764, 23.965], [1.837, 3.015, 23.539], [9.395, 4.713, 20.296], [8.335, 3.015, 21.953], [1.662, 0.732, 19.446], [2.127, 3.633, 19.084], [9.748, 8.263, 22.435], [7.087, 3.016, 23.539], [9.481, 0.738, 15.218], [4.051, 3.121, 19.246], [0.692, 8.264, 23.959], [4.499, 8.267, 22.434], [5.614, 10.017, 22.149], [4.21, 4.876, 20.314], [1.968, 8.535, 17.189], [4.99, 9.441, 14.417], [0.692, 1.266, 23.962], [8.334, 6.519, 21.952], [3.567, 6.666, 18.298], [2.072, 6.582, 16.369], [8.484, 8.77, 17.248], [3.133, 4.769, 23.911], [8.665, 6.503, 19.634], [0.363, 6.512, 22.149], [4.142, 6.839, 14.583], [4.527, 8.353, 20.246], [1.744, 8.72, 19.271], [0.046, 9.975, 19.719], [9.679, 8.22, 20.297], [0.365, 3.016, 22.148], [3.083, 10.015, 21.951], [9.425, 10.398, 18.138], [9.75, 4.764, 22.436], [2.649, 9.121, 15.172], [7.336, 8.162, 18.779], [1.463, 2.041, 17.847], [0.432, 6.094, 18.854], [8.384, 1.269, 23.91], [1.836, 10.014, 23.536], [8.49, 1.56, 16.995], [5.716, 6.706, 16.921], [5.753, 4.548, 15.214], [9.75, 1.266, 22.435], [5.941, 1.266, 23.964], [7.085, 6.516, 23.538], [8.76, 2.864, 19.798], [3.134, 8.266, 23.909], [5.599, 7.073, 18.948], [3.133, 1.268, 23.904], [7.309, 10.436, 16.68], [8.381, 4.767, 23.907], [4.499, 4.767, 22.436], [1.039, 3.606, 13.548], [8.384, 8.266, 23.911], [8.333, 10.017, 21.953], [4.046, 5.599, 16.486], [5.613, 3.016, 22.15], [3.084, 6.516, 21.952], [5.942, 8.269, 23.962], [4.405, 1.262, 20.209], [0.361, 10.015, 22.149], [9.692, 1.23, 20.395], [4.501, 1.266, 22.433], [7.087, 10.016, 23.54], [5.613, 6.518, 22.148], [4.63, 4.187, 17.689], [5.327, 10.333, 10.477], [7.394, 2.279, 18.574], [2.342, 1.65, 14.813], [4.669, 5.099, 13.264], [1.402, 0.147, 16.725], [3.131, 8.277, 12.67], [7.077, 10.089, 14.531], [8.638, 6.289, 17.479], [6.591, 6.41, 13.341], [3.924, 0.536, 15.985], [10.482, 8.18, 17.095], [0.168, 5.671, 16.777], [7.873, 3.158, 15.8], [5.759, 1.666, 15.126], [3.455, 1.853, 17.656], [1.23, 3.503, 16.264], [4.03, 1.502, 10.172], [2.271, 5.947, 19.884], [1.31, 4.219, 11.544], [7.384, 6.136, 15.547]]}, "structure_after_r2SCAN": {"cell_angstrom": [10.5, 10.5, 29.0], "elements": "Si O Si O Si O Si Si O O O Si O Si O O O Si O O O O Si O Si O O O O Si O O O O O O Si Si Si Si Si O O O O O Si O O O O O O O O O Si O O O Si Si O O O Si O Si O O Si Si O O Hf Hf O O Hf O Hf O O O O Hf Hf O Hf O Hf O O Hf O O O O O Hf O Hf O O O O Hf O O O O Hf O O Hf O O Hf Hf O O Hf O Hf Hf O Hf O O O Hf O O O Hf O O O O O O Hf Hf O O O O O Ho O O Ho O O Ho O Ce O O O O Ho Ce Ho Ho", "tags": "010100001111110111111101100110010010111010000111100000100001010011010010121221122121122112221112211121211111221211112211122212121221221222121222111111111111111111111", "positions_angstrom": [[3.743, 9.258, 7.132], [6.025, 2.5, 10.593], [0.996, 9.025, 6.291], [4.512, 1.48, 12.221], [5.669, 6.847, 7.299], [3.729, 0.395, 7.346], [1.188, 6.043, 5.972], [9.689, 3.949, 5.74], [9.325, 7.227, 12.264], [7.181, 5.646, 19.347], [10.197, 2.795, 17.612], [9.168, 1.162, 9.501], [1.653, 7.788, 10.371], [2.439, 7.194, 11.698], [6.398, 7.084, 8.724], [0.231, 8.683, 13.948], [3.559, 4.234, 14.29], [6.557, 3.149, 14.729], [0.263, 4.645, 9.78], [7.125, 0.758, 12.26], [6.453, 3.279, 13.023], [2.275, 2.229, 10.785], [3.985, 4.706, 6.093], [7.291, 8.788, 12.031], [2.258, 3.231, 14.432], [5.349, 4.508, 5.167], [6.988, 3.467, 7.001], [8.534, 2.618, 9.922], [1.294, 0.335, 12.537], [10.188, 5.199, 8.406], [9.614, 4.097, 7.368], [1.252, 6.587, 12.652], [8.946, 6.193, 8.69], [3.477, 3.138, 6.331], [9.891, 6.157, 14.56], [4.702, 2.614, 8.413], [5.998, 1.964, 12.16], [7.738, 7.21, 12.152], [7.039, 2.869, 9.379], [4.295, 1.884, 7.029], [1.342, 0.922, 11.075], [2.595, 9.152, 5.983], [4.532, 5.652, 7.343], [8.241, 4.316, 5.035], [0.747, 9.041, 7.902], [3.301, 5.812, 11.459], [10.434, 7.21, 13.442], [7.35, 6.332, 10.878], [8.397, 10.316, 10.099], [8.18, 1.117, 5.997], [0.695, 7.567, 5.624], [9.844, 1.242, 8.006], [0.072, 10.287, 5.803], [0.232, 5.026, 5.154], [2.068, 10.346, 9.984], [2.716, 5.594, 5.568], [6.854, 4.629, 5.849], [5.634, 1.477, 6.216], [7.288, 1.22, 8.407], [10.404, 1.18, 10.513], [9.772, 1.103, 6.355], [7.085, 10.075, 11.017], [5.046, 8.304, 6.796], [3.22, 8.6, 8.526], [6.892, 4.481, 9.223], [7.462, 5.994, 9.322], [6.85, 6.189, 6.359], [1.796, 8.915, 9.209], [0.929, 5.877, 7.583], [10.278, 2.436, 5.556], [3.955, 8.425, 13.96], [7.044, 1.832, 6.911], [3.951, 9.548, 17.356], [3.444, 3.123, 21.524], [0.907, -0.012, 14.482], [2.195, 6.614, 23.11], [6.298, 4.869, 23.534], [8.031, 8.259, 15.233], [3.731, 10.099, 19.276], [1.048, 4.865, 23.536], [2.195, 3.117, 23.11], [9.905, 4.833, 19.86], [8.693, 3.116, 21.524], [1.952, 0.83, 19.139], [2.368, 3.712, 18.785], [10.107, 8.365, 22.006], [7.445, 3.117, 23.11], [9.61, 0.699, 14.94], [4.287, 3.15, 18.928], [1.05, 8.365, 23.53], [4.857, 8.369, 22.006], [5.972, 10.118, 21.72], [4.58, 5.041, 19.849], [2.198, 8.349, 16.989], [5.174, 9.47, 14.196], [1.05, 1.367, 23.533], [8.692, 6.62, 21.523], [3.67, 6.747, 17.929], [2.244, 6.476, 15.945], [8.7, 8.906, 17.008], [3.491, 4.87, 23.482], [8.916, 6.564, 19.291], [0.721, 6.613, 21.72], [4.373, 6.888, 14.312], [4.856, 8.405, 19.837], [2.025, 8.826, 19.011], [0.322, 10.078, 19.344], [9.96, 8.312, 19.872], [0.723, 3.117, 21.72], [3.441, 10.116, 21.522], [9.621, 10.559, 17.825], [10.108, 4.865, 22.007], [2.791, 9.073, 14.932], [7.571, 8.043, 18.433], [1.708, 2.033, 17.507], [0.902, 6.358, 18.339], [8.742, 1.37, 23.482], [2.194, 10.115, 23.107], [8.662, 1.653, 16.648], [5.901, 6.67, 16.701], [5.932, 4.646, 14.986], [10.108, 1.368, 22.006], [6.299, 1.367, 23.535], [7.443, 6.618, 23.109], [9.068, 3.021, 19.396], [3.492, 8.367, 23.48], [5.772, 6.892, 18.716], [3.492, 1.369, 23.475], [7.482, 10.499, 16.437], [8.739, 4.868, 23.478], [4.857, 4.868, 22.007], [1.201, 3.567, 13.278], [8.743, 8.368, 23.482], [8.692, 10.119, 21.524], [4.228, 5.607, 16.142], [5.971, 3.118, 21.721], [3.442, 6.618, 21.523], [6.3, 8.37, 23.533], [4.732, 1.318, 19.823], [0.719, 10.116, 21.72], [10.016, 1.394, 19.965], [4.86, 1.367, 22.004], [7.446, 10.118, 23.111], [5.971, 6.619, 21.719], [4.8, 4.213, 17.348], [5.689, 10.141, 10.288], [7.658, 2.416, 18.23], [2.552, 1.628, 14.529], [5.014, 5.297, 12.974], [1.615, 0.244, 16.464], [3.361, 8.324, 12.416], [7.274, 10.066, 14.328], [8.966, 6.069, 17.216], [6.921, 6.473, 13.314], [4.077, 0.516, 15.683], [10.693, 8.338, 16.792], [0.408, 5.468, 16.426], [8.034, 3.222, 15.375], [5.912, 1.692, 14.957], [3.709, 1.874, 17.368], [1.659, 3.565, 15.945], [4.164, 1.159, 10.072], [2.448, 5.889, 19.576], [1.591, 4.248, 11.343], [7.621, 6.122, 15.427]]}, "notes_on_the_results": {"known_limit": "Where our DFT code holds a lanthanide's 4f shell in the core, it uses pslibrary's PAW files with an added f projector. That projector was set by agreement with VASP, so a repeat in VASP isn't wholly independent. "}, "run_times": ["melt and quench of 2 cells with the learned potential PET-MAD, 64 runs (165 atoms): 2,097 to 5,542 s each on 4 vCPUs (AMD EPYC, Intel Xeon).", "r²SCAN relaxation in our DFT code, 128 runs (165 atoms): 341 to 6,477 s each on 16 vCPUs (AMD EPYC, Intel Xeon).", "HSE06 single point in our DFT code, 4 runs (165 atoms): 601 to 777 s each on 16 vCPUs (AMD EPYC)."]}